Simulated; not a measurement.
{"guest": "F", "face": "C54-TiSi₂(131)", "about": "F in place of Ti, from the face inwards. That bears on whether it gathers at the face of a growing film of TiSi2, or is buried in it. The face was cut from the crystal with a = 4.81, b = 8.27, c = 8.54 Å, with Si and Ti outermost.", "method": "Plane-wave PAW DFT in VASP 6.6.1, with its usual datasets at 450 eV. rev-vdW-DF2 made the structures, from the proposals of the learned potential PET-MAD. RPBE, BEEF-vdW and r²SCAN+rVV10 are single points on those, with all lengths scaled to each one's own lattice. The face is an ideal one, in a small cell with no other defect, and energies are electronic unless they say otherwise. The slab is Ti20Si40, 9.8 Å thick with its lowest 18 atoms held, in a cell of 0.74 nm² by 23.3 Å. Its k-mesh is 3×2 shifted for structures and 4×4 shifted for energies, which are extrapolated from a Gaussian smearing of 0.2 eV, and have a dipole correction. The slab's runs have no spin, and each state was tested for a magnet from one start in rev-vdW-DF2. Against rev-vdW-DF2's, lengths are +0.7% in RPBE, -0.1% in BEEF-vdW, -0.4% in r²SCAN+rVV10. The guest is counted from HF less ½ H2, in the gas, and the atom that it replaces from solid Ti, which needn't be in equilibrium with this compound.", "search": "One Ti atom was replaced in each of 4 of its planes. At each site, PET-MAD relaxed 32 starts up to 1.5 Å off the site, and DFT the lowest one or two that stayed within 2.4 Å of it and left the other atoms on theirs. Any structure in which whole planes of the film had slid was set aside, even if lower, since these values are for the unfaulted film. The guest may be lower between the atoms, on top of the face, or where a neighbour has filled the site, none of which is sought here, and nor is any barrier.", "known_errors": ["Our check against measurements, mostly quoted ones, had only lone atoms in pure metals, with no halogen and only two on a lattice site. It added the interstitials' zero-point energies. For the deepest H's energy against the enthalpy of solution in the bulk, in 14 cases (H), rev-vdW-DF2 was off by a mean 0.11 eV (24% of their mean size), and by 21% in the changes between them, which met our mark. The first figure is 42% in RPBE, 52% in BEEF-vdW and 23% in r²SCAN+rVV10. For the face's state against the deepest, beside the enthalpy of segregation, in 15 cases (C, S, Si and H), rev-vdW-DF2 was off by a mean 0.29 eV (23% of their mean size), and by 56% in the changes between them, which missed our mark. The first figure is 25% in RPBE, 25% in BEEF-vdW and 30% in r²SCAN+rVV10. Those on a lattice site were off by 0.70 eV (50%) and 0.75 eV (79%), against measurements that we had marked beforehand as weak.", "In random samples, the differences between a case's states and tops moved by a mean 0.01 eV (1% of their mean size) and at most 0.10 eV, in 174 cases, with two more k-points each way in rev-vdW-DF2. Lone atoms' formation energies then moved by a mean 0.01 eV (1% of their mean size) and at most 0.14 eV, in 171 cases. The Bader charges' grid wasn't tested.", "Our DFT code, a second code with its own datasets, differed on the energies between states and tops by a mean 0.02 eV (1% of their mean size) and at most 0.14 eV, in 122 cases, and in r²SCAN+rVV10 by a mean 0.02 eV (1% of their mean size) and at most 0.15 eV, in 122 cases. It didn't repeat the formation energies.", "On lattice sites, a larger slab moved those differences in rev-vdW-DF2 by a mean 0.11 eV (13% of their mean size) and at most 0.53 eV, in 18 cases, and the formation energies by a mean 0.09 eV (5% of their mean size) and at most 0.59 eV, in 20 cases.", "Between the atoms, a larger slab moved those differences in rev-vdW-DF2 by a mean 0.08 eV (4% of their mean size) and at most 0.37 eV, in 9 cases, and the formation energies by a mean 0.05 eV (4% of their mean size) and at most 0.20 eV, in 9 cases.", "With three times the starts, on the same potential, 1 of 119 states and 1 of 15 tops were new or over 0.05 eV lower."], "sites": [{"site_under_the_outermost_atoms_Å": 0.0, "the_guest_lies": "beside or over the vacancy, rather than in it", "formation_energy_eV": {"rev-vdW-DF2": 0.56, "RPBE": 0.8, "BEEF-vdW": 0.62, "r²SCAN+rVV10": 0.67, "range": "0.24 eV, 36% of their mean size", "signs": "agree"}, "energy_over_that_at_4.6_Å_eV": {"rev-vdW-DF2": -3.61, "RPBE": -3.61, "BEEF-vdW": -3.81, "r²SCAN+rVV10": -3.63, "range": "0.20 eV, 5% of their mean size", "signs": "agree"}, "in_rev-vdW-DF2": {"move_off_the_site_Å": 2.06, "height_over_the_clean_face's_outermost_atoms_Å": 1.06, "nearest_neighbours_Å": {"Si": [1.68]}, "bader_charge_e": -0.87, "largest_move_of_a_film_atom_Å": 0.32, "it_and_its_neighbours_Å": "F 0.00 0.00 1.06; Si 0.60 -0.21 -0.49"}}, {"site_under_the_outermost_atoms_Å": 0.6, "outcome": "No minimum was found with the guest on that site. DFT's starts ended 4 with the guest over 2.4 Å from the site."}, {"site_under_the_outermost_atoms_Å": 2.8, "the_guest_lies": "beside or over the vacancy, rather than in it", "formation_energy_eV": {"rev-vdW-DF2": 3.76, "RPBE": 4.16, "BEEF-vdW": 4.07, "r²SCAN+rVV10": 3.98, "range": "0.40 eV, 10% of their mean size", "signs": "agree"}, "energy_over_that_at_4.6_Å_eV": {"rev-vdW-DF2": -0.4, "RPBE": -0.25, "BEEF-vdW": -0.36, "r²SCAN+rVV10": -0.31, "range": "0.15 eV, 45% of their mean size", "signs": "agree"}, "in_rev-vdW-DF2": {"move_off_the_site_Å": 1.12, "height_over_the_clean_face's_outermost_atoms_Å": -1.78, "nearest_neighbours_Å": {"Si": [1.97], "Ti": [2.04]}, "bader_charge_e": -0.85, "largest_move_of_a_film_atom_Å": 1.29, "it_and_its_neighbours_Å": "F 0.00 0.00 -1.78; Si -0.34 -1.85 -2.35; Ti 0.18 1.42 -0.33"}}, {"site_under_the_outermost_atoms_Å": 4.6, "the_guest_lies": "beside or over the vacancy, rather than in it", "formation_energy_eV": {"rev-vdW-DF2": 4.17, "RPBE": 4.41, "BEEF-vdW": 4.43, "r²SCAN+rVV10": 4.3, "range": "0.26 eV, 6% of their mean size", "signs": "agree"}, "in_rev-vdW-DF2": {"move_off_the_site_Å": 1.43, "height_over_the_clean_face's_outermost_atoms_Å": -4.47, "nearest_neighbours_Å": {"Si": [1.77], "Ti": [2.11]}, "bader_charge_e": -0.9, "largest_move_of_a_film_atom_Å": 1.48, "it_and_its_neighbours_Å": "F 0.00 0.00 -4.47; Si 1.46 0.79 -5.08; Ti -1.68 1.05 -5.19"}}], "doubts": ["Some of these results are doubtful; see the notes after them."], "notes_on_the_results": {"doubts": ["The state at 0.0 Å isn't the lowest that was found. A structure with the guest over 2.4 Å from the site lies 0.25 eV lower, in rev-vdW-DF2 on the structures' mesh, and such structures weren't sought for themselves.", "The state at 2.8 Å has one of the film's atoms 1.3 Å off its site, so its energy includes that rearrangement.", "The state at 4.6 Å has one of the film's atoms 1.5 Å off its site, so its energy includes that rearrangement."]}, "run_times": ["rev-vdW-DF2 single points on a crystal at several volumes in VASP, 2 runs (2 to 6 atoms): 539 to 784 s each on 16 vCPUs (AMD EPYC).", "RPBE single points on a crystal at several volumes in VASP, 2 runs (2 to 6 atoms): 63 to 281 s each on 16 vCPUs (AMD EPYC).", "BEEF-vdW single points on a crystal at several volumes in VASP, 2 runs (2 to 6 atoms): 542 to 917 s each on 16 vCPUs (AMD EPYC).", "r²SCAN+rVV10 single points on a crystal at several volumes in VASP, 2 runs (2 to 6 atoms): 160 to 1,004 s each on 16 vCPUs (AMD EPYC).", "a search with the learned potential PET-MAD, 5 runs (60 atoms): 58 to 81 s each on 16 vCPUs (AMD EPYC).", "rev-vdW-DF2 relaxation of a slab in VASP, with the learned potential PET-MAD choosing the steps, 12 runs (60 atoms): 721 to 2,114 s each on 16 vCPUs (AMD EPYC, Intel Xeon).", "rev-vdW-DF2 single point on a slab in VASP, with Bader's charges by critic2, 4 runs (60 atoms): 597 to 4,003 s each on 16 vCPUs (AMD EPYC, Intel Xeon).", "RPBE, BEEF-vdW and r²SCAN+rVV10 single points on a slab in VASP, 4 runs (60 atoms): 2,307 to 4,071 s each on 16 vCPUs (AMD EPYC, Intel Xeon).", "rev-vdW-DF2 test for spin in VASP, 4 runs (60 atoms): 1,161 to 6,379 s each on 16 vCPUs (AMD EPYC, Intel Xeon).", "rev-vdW-DF2 relaxation of a molecule, and its single points in four functionals, in VASP, 2 runs (2 atoms): 132 to 278 s each on 16 vCPUs (AMD EPYC, Intel Xeon)."]}